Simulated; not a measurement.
{"formula": "Cu2Ga2SeS3", "space_group": "C2", "property": "point defect", "of": {"defect": "Dy on Cu's site"}, "method": {"name": "HSE06 supercell at one k-point, with the atoms held where r²SCAN left them after a search in PBEsol, and corrected for its size, with the 4f electrons of Dy held in the core, as many as Dy³⁺ has", "program": "VASP 6.6.1, with our DFT code for the band gap and the permittivities, and pydefect 0.10.1 for the correction", "known_error": "This sort of defect wasn't checked systematically, but donors' levels deeper than 0.1 eV were 0.3 eV from measured ones on average, and anion vacancies' 0.5 eV; any level at which the 4f shell of Dy gains or loses an electron is missing, and so is any charge that needs one."}, "notes": ["Charges from +2 to 0 were calculated, in a supercell of 48 atoms whose images lie 10.0 Å apart. There, at one mean-value k-point, away from Γ, VASP relaxed nine defect structures with PBEsol, and then, with r²SCAN, the best at each charge that the defect held. A relaxation stops, often at its first step in the second functional, once it is predicted to gain under 4 meV more in the first or 8 meV in the second, and that gain is counted. One that runs out of steps may have up to 50 meV left. The size correction (after Kumagai and Oba) uses a static permittivity of 9.9 to 10.7 by axis.", "Only the nearest neighbours are listed, so longer bonds may be left out.", "The remaining notes are on the crystal's structure and ground state.", "r²SCAN puts Cu's and Ag's filled d levels too high, so such a compound's gap is typically 0.6 to 1.1 eV too narrow, and can close."], "caution": "Some of these results are doubtful; see the notes after them.", "structure": {"cell": {"a": 11.926, "b": 5.38, "c": 5.397, "beta": 116.67}, "sites": [["Cu", "4c", 0.1324, 0, 0.8679], ["Ga", "4c", 0.1267, 0.4804, 0.3825], ["Se", "2a", 0, 0.7444, 0], ["S", "2b", 0, 0.2353, 0.5], ["S", "4c", 0.2498, 0.2355, 0.2522]], "relaxed_in": "r²SCAN", "starting_structure": "a calculated one from the Open Quantum Materials Database"}, "values": {"host_band_gap_eV": 1.93, "stable_charges": [2, 0], "further_charges_may_be_stable": true, "transition_levels": [{"charges": "+2/0", "above_valence_band_eV": 1.32, "below_conduction_band_eV": 0.61}]}, "ground_state": {"method": "r²SCAN", "program": "our DFT code", "energy_above_hull_meV_per_atom": 5, "magnetic_order": "none"}, "notes_on_the_results": {"notes": ["VASP then ran HSE06 on three of the defect's structures and on the perfect cell, with the atoms held. Those are the states that were stable in r²SCAN or might become so, and the hybrid hasn't tested any other charge. The valence-band top is the perfect cell's highest level, moved by r²SCAN's step from its k-point to the true top, and the gap of 1.9 eV is HSE06's by our DFT code.", "As the Fermi level rises through the gap, the defect's charge goes from +2 to 0. (+2/0) lies 1.32 eV above the valence-band top and 0.61 eV below the conduction-band bottom. It takes more than one electron at once, but there the charge +1 lies 0.09 eV higher, so near that a negative U isn't shown. No negative state was found to be stable in the gap.", "Counting from the valence-band top, the study from r²SCAN's energies, in the same gap, has (+2/0) at 1.34 eV.", "At a charge of +2, it has 3 S at 2.58 Å and 1 Se at 2.73 Å, where Cu had 3 S at 2.29 Å and 1 Se at 2.43 Å. At a charge of 0, it has 3 S at 2.55 to 2.65 Å, 1 Ga at 2.82 Å and 1 Se at 2.90 Å, where Cu had 3 S at 2.29 Å and 1 Se at 2.43 Å, and lies 0.5 Å off the site.", "At a charge of 0 at least one starting structure didn't settle, or rearranged the whole cell, and is left out. The 4f electrons of Dy are held in the core, so any band edge, level or trapping that they would bring is left out. No run was made at a negative charge, since the search stops where PBEsol shows no level of the defect's own for more electrons, so such a state isn't ruled out."]}, "run_times": {"this_property": ["Our DFT code, r²SCAN single point (8 atoms, 60 k-points): 6 s on 4 vCPUs (AMD EPYC).", "Our DFT code, HSE06 single point (8 atoms, 5×5×5 k-mesh): 72 s on 16 vCPUs (AMD EPYC).", "Our DFT code, r²SCAN single point with band energies (8 atoms, 128 k-points, bands at 4 k-points): 9 s on 4 vCPUs (AMD EPYC).", "Our DFT code, r²SCAN DFPT Γ-point phonons, permittivity and Born charges with their ground state (8 atoms, 128 k-points, 432-point k-mesh for the density and further k-points of its own for the field's response): 2.0 min on 16 vCPUs (AMD EPYC).", "pydefect, finite-size charge corrections, 17 runs: 2 to 4 s each on 4 vCPUs, summing to 42 s.", "Its runs, timed or not, include those on the perfect crystal, and the semilocal search for the defect's structures."]}}